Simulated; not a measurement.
{"formula": "Bi2SbTe3", "space_group": "P-3m1", "property": "plasma frequency and Fermi velocity", "method": {"name": "r²SCAN+rVV10", "program": "The DFT code and BoltzTraP2 26.3.1", "known_error": "In our tests on 28 metals, its plasma frequencies missed the measured ones by 13% in the median and were mostly too high, most of all in the magnets Fe and FeSn, at 1.7 and 2.6 times the measured."}, "caution": "Some of these results are doubtful; see the notes after them.", "values": {"plasma_frequency_eV": null, "rms_fermi_velocity_1e5_m_per_s": null, "resistivity_times_mean_free_path_1e-16_ohm_m2": null}, "structure": {"cell": {"a": 4.38, "c": 24.576}, "sites": [["Bi", "2c", 0, 0, 0.1297], ["Bi", "2d", "1/3", "2/3", 0.4659], ["Sb", "2d", "1/3", "2/3", 0.7086], ["Te", "2c", 0, 0, 0.359], ["Te", "2d", "1/3", "2/3", 0.2132], ["Te", "2d", "1/3", "2/3", 0.9404]], "relaxed_in": "r²SCAN+rVV10", "starting_structure": "a calculated one from the Open Quantum Materials Database"}, "ground_state": {"method": "r²SCAN+rVV10", "program": "dft", "energy_above_hull_meV_per_atom": 56, "magnetic_order": "none"}, "notes_on_the_results": {"notes": ["BoltzTraP2 interpolated the bands from 8422 irreducible k-points. The sums over the Fermi surface are at 300 K, without spin–orbit coupling. The plasma frequency is Drude's, unscreened. All electrons are taken to have one mean free path λ, which isn't calculated. Correlations that make electrons heavier are left out. The figures below failed a check, so they are only a guide, and aren't given as values.", "The plasma frequency is 0.33 eV in the ab plane and 0.17 along c, with a root mean square of 0.29. The root-mean-square velocity is 2.79 × 10⁵ m/s. On their own k-mesh, these sums have 0.014 states per eV and atom at the Fermi level.", "The resistivity times λ is 1500 × 10⁻¹⁶ Ω m² in the ab plane and 3800 along c, with a harmonic mean of 1800. A product of over 999 isn't given as a value, since it is only rough, and the k-mesh's noise can make it far too low.", "With under 0.02 states per eV and atom at the Fermi level the sums are unsure, since the k-meshes may miss or misjudge such small pockets of carriers. The valence and conduction bands overlap by next to nothing, if at all, so the number of carriers depends strongly on the temperature.", "A plasma frequency under 0.2 eV may be mostly the k-mesh's noise.", "The remaining notes are on the crystal's structure and ground state.", "Another structure of this formula, one from OQMD in space group P-3m1 too but with its atoms arranged differently, lies 49 meV per atom below the crystal.", "The ground state's bands, in r²SCAN+rVV10, touch or overlap only slightly, and that functional can close a real gap.", "Spin–orbit coupling takes the ground state's density of states at the Fermi level from 0.02 to 0.07 per eV per atom."]}, "run_times": {"this_property": ["r²SCAN+rVV10 single point with band energies, 20 runs (12 atoms, 98 k-points): from 9 s (bands at 27 k-points) to 1.9 min (bands at 1,404 k-points) on 16 vCPUs (AMD EPYC), summing to 17 min.", "BoltzTraP2, band interpolation and Boltzmann transport, 5 runs (12 atoms, 6 bands): from 3 s (27 irreducible k-points) to 13 s (1,117 irreducible k-points) on 4 vCPUs (AMD EPYC), summing to 27 s.", "BoltzTraP2, band interpolation and Boltzmann transport, 2 runs (12 atoms, 6 bands): 49 s (3,186 irreducible k-points) and 5.7 min (8,422 irreducible k-points) on 32 vCPUs (AMD EPYC).", "Together these used 8.1 vCPU-hours."]}}